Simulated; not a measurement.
{"formula": "YBiO3", "space_group": "Pnma", "property": "large polarons", "method": {"name": "r²SCAN, by Fröhlich's model and Feynman's solution of it, from the band masses, the Born charges and the vibrations at Γ", "program": "dft", "known_error": "In our tests on six simple semiconductors and halides, the electrons' coupling lay within 20% of the value that follows from measurements in five (listed by Devreese, arXiv:cond-mat/0004497) and was half of it in CuCl (whose measured phonon we took from memory), and holes, edges of d or f bands and compounds of Pb, Bi or Po weren't tested."}, "notes": ["Spin–orbit coupling is left out. Where an edge is made of the levels of Bi, other than s levels, it can change that carrier's mass severalfold, and the other values change with the mass.", "Masses are in electron masses, at the polar phonons' energy from each band edge, and α is the Fröhlich coupling. The model leaves out short-range forces, which can trap a carrier whatever its α.", "Here k is in the reciprocal vectors of the cell that is given.", "The remaining notes are on the crystal's structure and ground state.", "With spin–orbit coupling a gap in r²SCAN is usually too narrow, so it needn't be nearer the real one than the gap without."], "values": {"electron_frohlich_coupling": 2.36, "electron_polaron_binding_meV": 140, "electron_polaron_mass_m_e": 1.4, "hole_frohlich_coupling": 3.12, "hole_polaron_binding_meV": 187, "hole_polaron_mass_m_e": 2.9, "mean_longitudinal_polar_phonon_meV": 58}, "structure": {"cell": {"a": 6.233, "b": 8.395, "c": 5.755}, "sites": [["Y", "4a", 0, 0, 0], ["Bi", "4c", 0.0302, 0.25, 0.4875], ["O", "4c", 0.4486, 0.25, 0.6484], ["O", "8d", 0.1798, 0.567, 0.6638]], "relaxed_in": "r²SCAN", "starting_structure": "a calculated one from the Alexandria database"}, "ground_state": {"method": "r²SCAN", "program": "dft", "energy_above_hull_meV_per_atom": 53, "magnetic_order": "none"}, "notes_on_the_results": {"notes": ["ε∞ is 5.10 and ε₀ is 27.8, and 1/ε∞ − 1/ε₀, as a mean over directions, is 0.159. The longitudinal polar modes that screen most lie between 30 and 75 meV.", "Electrons, at Γ: the conductivity mass is 0.80, and α uses ⟨√m⟩² = 0.88. Summed over the polar modes, α is 2.36, and with a mean phonon of 57 meV the length √(ħ/2mω) is 8.7 Å. The polaron is bound by 140 meV, and its mass is 1.4. With the band's anisotropy, the coupling is taken to add to the polaron's mass as α = 2.62 would in a round band. By direction and band, the masses run from about 0.45 to 1.5 or more, so one mass stands for them only roughly. Another valley at a point near k = (0.16, 0.5, 0.49), 0.14 eV further from the gap, is left out.", "Holes, at Γ: the conductivity mass is 1.5, and α uses ⟨√m⟩² = 1.5. Summed over the polar modes, α is 3.12, and with a mean phonon of 57 meV the length √(ħ/2mω) is 6.6 Å. The polaron is bound by 187 meV, and its mass is 2.9.", "The remaining notes are on the crystal's structure and ground state.", "Without spin–orbit coupling, a wide gap in r²SCAN of an oxide of Bi is typically within about 10% of the measured edge of absorption."]}, "run_times": {"this_property": ["r²SCAN DFPT Γ-point phonons, permittivity and Born charges with their ground state (20 atoms, 36 k-points, further k-points of its own for the field's response): 62 s on 16 vCPUs (AMD EPYC).", "r²SCAN single point with band energies (20 atoms, 36 k-points, bands at 56 k-points): 10 s on 16 vCPUs (AMD EPYC).", "r²SCAN single point with band energies, 3 runs (20 atoms, 36 k-points): from 13 s (bands at 11 k-points) to 16 s (bands at 17 k-points) on 4 vCPUs (AMD EPYC), summing to 42 s.", "Together these used 22 vCPU-minutes."]}}